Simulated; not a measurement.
{"formula": "Sm3CoGaS7", "space_group": "P6_3", "property": "refractive index and optical absorption", "method": {"name": "r²SCAN by independent particles, moved to HSE06's gap, without excitons, local fields, phonons or spin–orbit coupling", "program": "our DFT code", "known_error": "We have no test on magnets or with 4f electrons held in the core, and in our tests on 54 other crystals with direct gaps over 1.2 eV, it missed the refractive index measured below the gap by 3% on average."}, "notes": ["HSE06 can open a false gap in a magnetic chalcogenide, pnictide or intermetallic compound of V, Cr, Fe, Co or Ni that is really a metal, or make a real gap far too wide: in one of our tests three times the measured one.", "The onsets share the error of HSE06's gap. In our tests on 44 magnetic insulators of 3d metals, HSE06 missed the measured gap, mostly an edge of absorption, by 0.7 eV on average, and was usually too wide.", "The remaining notes are on the crystal's structure and ground state.", "Sm is calculated as trivalent, with its 4f electrons held in the core, so their moment and levels are left out. Its PAW file is pslibrary's, regenerated with an added f projector that was set by agreement with VASP.", "Sm's empty 4f level may really lie below the conduction band, and narrow the gap.", "r²SCAN can choose the wrong magnetic order, or give one to a crystal that really has none."], "caution": "Some of these results are doubtful; see the notes after them.", "values": {"refractive_index_at_long_wavelengths": 2.52, "electronic_permittivity": 6.36, "refractive_index_at_589_nm": 2.77, "refractive_index_at_589_nm_by_polarisation": {"across c": 2.62, "along c": 3.05}, "birefringence_at_long_wavelengths": 0.093, "birefringence_at_589_nm": 0.438, "abbe_number": null, "onset_of_direct_absorption_at_1_per_μm_eV": 2.18, "onset_above_band_gap_eV": 0.21, "onset_of_direct_absorption_at_10_per_μm_eV": 3.43, "direct_absorption_at_589_nm_per_μm": 0.49, "efficiency_of_an_ideal_solar_cell_0.5_μm_thick_by_direct_absorption_percent": 18.1}, "structure": {"cell": {"a": 9.769, "c": 6.184}, "sites": [["Sm", "6c", 0.1559, 0.3766, 0], ["Co", "2a", 0, 0, 0.1802], ["Ga", "2b", "1/3", "2/3", 0.5755], ["S", "2b", "1/3", "2/3", 0.2127], ["S", "6c", 0.0902, 0.5679, 0.7269], ["S", "6c", 0.0996, 0.2324, 0.4142]], "relaxed_in": "r²SCAN", "starting_structure": "a calculated one from the Materials Project"}, "ground_state": {"method": "r²SCAN", "program": "our DFT code", "energy_above_hull_meV_per_atom": 16, "magnetic_order_without_4f_moments": "antiferromagnetic", "kind_of_order_is_decided_in_this_method": false}, "notes_on_the_results": {"notes": ["Every transition is moved up by 1.23 eV, which makes the least direct gap 1.97 eV, as in HSE06. That is also its band gap.", "The transition across r²SCAN's least direct gap is forbidden or nearly so: its Kane energy 2|p|²/m is under 0.01 eV. The first transition at that point whose mean Kane energy is 1 eV or more lies 2.91 eV higher.", "Some polarisation reaches 1 per μm at 2.02 eV, and at 2.32 eV all of them do, a spread of 0.30 eV. By axis, it is first reached at 2.04 eV across c and 2.16 eV along c. In between, the strongest absorption falls back to 0.54 per μm, at 2.15 eV.", "Up to 9 eV, the mean ε₂, smoothed, has peaks of 1.4 at 2.3 eV, 1.3 at 3.5 eV and 10 at 7.1 eV.", "Light of 589 nm lies above the direct gap, so the index there is the real part of a complex one, which we haven't tested and which can change fast with the wavelength. The mean index doesn't rise from 656 nm to 486, where it is 2.68 and 2.62, so it has no Abbe number.", "Sunlight (AM1.5G) offers 15.2 mA/cm² above the band gap of 1.97 eV, of which a film 500 nm thick on a mirror, with no reflection at its front, absorbs 11.8. With only the radiative loss of a perfect absorber with that gap, a film's efficiency would be 18.1%. That is as uncertain as the absorption near the edge.", "The shift exceeds the gap that it corrects, so the strength of the absorption near the edge is uncertain. Where that absorption is strong, the index is uncertain too, even at long wavelengths. In a magnet one shift for all transitions is crude, and those within an ion's own shell, which colour many such crystals, are missing. Its magnetic order, with its orbitals, has less symmetry than the given structure, and so adds to any difference between polarisations. Domains, or warmth, would average that part out. The 4f electrons of Sm are held in the core, so every transition from or to them is missing, and the real crystal can absorb light below these onsets.", "The order of its spins splits polarisations that the given structure makes alike, so the spread of the onsets is unsure, and the birefringence may owe something to that order.", "The remaining notes are on the crystal's structure and ground state.", "In its magnetic order, a distortion shifts atoms by up to 0.02 Å, which is averaged out in the structure that is given.", "Without a U, the gap in r²SCAN of a compound with moments on an open d shell can be several times too narrow."]}, "run_times": {"this_property": ["Our DFT code, HSE06 single point with band energies (48 atoms, 6 k-points, bands at 6 k-points, spin-polarised): 37 min on 32 vCPUs (AMD EPYC).", "Our DFT code, r²SCAN single point with independent-particle optics, with its SCF unconverged, 2 runs (48 atoms, 48 k-points, spin-polarised): 30 min (1 k-point for the optics, 147 empty bands) and 48 min (272 empty bands) on 16 vCPUs (AMD EPYC).", "Our DFT code, r²SCAN single point with independent-particle optics, 2 runs (48 atoms, 48 k-points, spin-polarised): 24 min (1 k-point for the optics, 147 empty bands) and 3.4 h (272 empty bands) on 16 vCPUs (AMD EPYC).", "Together these used 101 vCPU-hours."]}}